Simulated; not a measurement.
{"formula": "Ti3O3N2", "space_group": "Cmcm", "property": "point defect", "of": {"defect": "N vacancy"}, "method": {"name": "HSE06 supercell at one k-point, with the atoms held where r²SCAN left them after a search in PBEsol, and corrected for its size", "program": "VASP 6.6.1, with our DFT code for the band gap and the permittivities, and pydefect 0.10.1 for the correction", "known_error": "Seven anion vacancies' levels were 0.5 eV from measured ones on average."}, "notes": ["Charges from +3 to +1 were calculated, in a supercell of 80 atoms whose images lie 9.7 Å apart. There, at one mean-value k-point, away from Γ, VASP relaxed five defect structures with PBEsol, and then, with r²SCAN, the best at each charge that the defect held. A relaxation stops, often at its first step in the second functional, once it is predicted to gain under 4 meV more in the first or 8 meV in the second, and that gain is counted. One that runs out of steps may have up to 50 meV left. The size correction (after Kumagai and Oba) uses a static permittivity of 22 to 58 by axis.", "In such a compound of Ti, HSE06's gap may be too wide as well as too narrow, and the levels' depths err with it.", "The remaining notes are on the crystal's structure and ground state.", "The gap in r²SCAN is typically 20 to 30% too narrow, by our tests."], "caution": "Some of these results are doubtful; see the notes after them.", "structure": {"cell": {"a": 3.814, "b": 9.749, "c": 9.833}, "sites": [["Ti", "4c", 0, 0.1992, 0.25], ["Ti", "8f", 0, 0.1433, 0.5528], ["O", "4c", 0, 0.7511, 0.25], ["O", "8f", 0, 0.0449, 0.118], ["N", "8f", 0, 0.3071, 0.0772]], "relaxed_in": "r²SCAN", "starting_structure": "a calculated one from the Materials Project"}, "values": {"host_band_gap_eV": 2.73, "stable_charges": null, "transition_levels": [{"charges": "+3/+1", "above_valence_band_eV": 2.11, "below_conduction_band_eV": 0.63}, {"charges": "+1/0", "above_valence_band_eV": null, "below_conduction_band_eV": null}]}, "ground_state": {"method": "r²SCAN", "program": "our DFT code", "energy_above_hull_meV_per_atom": 14, "magnetic_order": "none"}, "notes_on_the_results": {"notes": ["VASP then ran HSE06 on three of the defect's structures and on the perfect cell, with the atoms held. Those are the states that were stable in r²SCAN or might become so, and the hybrid hasn't tested any other charge. The valence-band top is the perfect cell's highest level, moved by r²SCAN's step from its k-point to the true top, and the gap of 2.7 eV is HSE06's by our DFT code.", "The study in r²SCAN has these doubts. With the Fermi level at the valence-band top, O on N's site and a distant vacancy of O together cost 0.7 eV less, so there this vacancy may turn into such a pair. No charge more negative than +1 was calculated. The defect may rearrange again to take more carriers, so which of those are stable isn't known. The hybrid ran only on its structures, so a level beside a charge of 0 isn't settled here either.", "As the Fermi level rises through the gap, the defect's charge seems to go from +3 to +1, then 0. (+3/+1) lies 2.11 eV above the valence-band top and 0.63 eV below the conduction-band bottom. It takes more than one electron at once, but there the charge +2 lies 0.03 eV higher, so near that a negative U isn't shown. (+1/0) isn't settled: at a charge of 0, its electron might trap itself in so polar a crystal, and no distortion that would trap it was calculated. It isn't known whether the defect can turn negative.", "Counting from the valence-band top, the study from r²SCAN's energies, in the same gap, has (+3/+1) at 1.92 eV; (+1/0) not settled. Not all of that study's levels are settled.", "At a charge of +3, its 4 nearest Ti (at first 1.98 to 2.05 Å away) move about 0.25 Å outwards. At a charge of +1, its 4 nearest Ti (at first 1.98 to 2.05 Å away) move about 0.1 Å outwards.", "Another form of this crystal is 4 meV per atom lower, so this one may be unstable to a distortion that this supercell can't hold."]}, "run_times": {"this_property": ["Our DFT code, r²SCAN single point (16 atoms, 48 k-points): 15 s on 4 vCPUs (Intel Xeon).", "Our DFT code, HSE06 single point with band energies (16 atoms, 81 k-points, bands at 3 k-points): 98 s on 16 vCPUs (AMD EPYC).", "Our DFT code, r²SCAN single point with band energies (16 atoms, 108 k-points, bands at 4 k-points): 11 s on 4 vCPUs (AMD EPYC).", "Our DFT code, r²SCAN DFPT Γ-point phonons, permittivity and Born charges with their ground state (16 atoms, 80 k-points, further k-points of its own for the field's response): 36 s on 16 vCPUs (AMD EPYC).", "pydefect, finite-size charge corrections, 11 runs: 2 to 4 s each on 4 vCPUs (AMD EPYC), summing to 29 s.", "Its runs, timed or not, include those on the perfect crystal, and the semilocal search for the defect's structures."]}}